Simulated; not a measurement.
{"formula": "W2FeNi6", "space_group": "C2/m", "property": "orbital make-up of the electronic states", "method": {"name": "r²SCAN, with Löwdin's projections of the states", "program": "our DFT code", "known_error": "In our tests on 61 crystals, our DFT code and VASP agreed within 0.05 eV on a centre and 1 point on a share nine times in ten, but another choice of orbitals often changes a share by 10 to 60% of itself, and typically moves a centre by 0.1 eV, or by 0.3 for an early metal's d and 0.7 for a metal's p."}, "notes": ["Our DFT code projects the states on free atoms' orbitals, made orthogonal by Löwdin's method, and our own script averages over energy, so counts and shares are approximate.", "A shell's centre is the mean energy of the middle 80% of its filled states, over all its element's atoms, and its marks are the means around their 10% and 90% points. Its count includes its share of the bonds, so a formally empty shell has one too.", "Energies are from the Fermi level, and states are counted down to −12 eV, or −17 for W 5d. A shell may have gaps between its marks, so its centre is a mean and needn't be a level. Weight in a distant band can pull a mark far out, and the centre too.", "Densities of states are of both spins, and are converged to about 5%, except beside narrow peaks and in dips. Those at the Fermi level are averaged over about 0.1 eV, so beside a steep edge they take in its tail.", "The rest of the states lies in shells that aren't named, such as most elements' outer s, or in no orbital, as between the atoms. Most metals' empty p shells aren't projected on, so their neighbours' counts and shares take in part of that weight.", "These states are calculated without spin–orbit coupling, which would split W 5d.", "The remaining notes are on the crystal's structure and ground state.", "r²SCAN puts the magnetic metals Cr, Fe and Co too low in energy beside many of their compounds, so one that has been made can seem unstable, most of all where that element is among its competing phases.", "r²SCAN can give a metal moments that are too large, or that the real one lacks, and can choose the wrong order."], "values": {"filled_shells": {"W 5d": {"electrons_per_atom": 5.1, "centre_eV": -3.6, "lower_mark_eV": -5.6, "upper_mark_eV": -0.9}, "Fe 3d": {"electrons_per_atom": 6.8, "centre_eV": -2.77, "lower_mark_eV": -5.0, "upper_mark_eV": -0.8}, "Ni 3d": {"electrons_per_atom": 8.8, "centre_eV": -2.28, "lower_mark_eV": -4.2, "upper_mark_eV": -0.8}}, "states_at_the_fermi_level_per_eV_per_atom": 0.86, "mean_states_per_eV_per_atom_in_ranges_from_the_fermi_level": {"−1.5 to 0 eV": 1.4, "−0.3 to 0 eV": 0.73, "0 to 0.3 eV": 0.96, "0 to 1.5 eV": 0.73}, "shares_at_the_fermi_level_percent": {"Ni 3d": 57, "W 5d": 24, "Fe 3d": 10, "the rest": 9}, "states_at_the_fermi_level_per_eV_per_atom_of_its_element": {"W 5d": 0.91, "Fe 3d": 0.77, "Ni 3d": 0.74}}, "structure": {"cell": {"a": 10.853, "b": 3.558, "c": 5.741, "beta": 108.81}, "sites": [["W", "4i", 0.4389, 0, 0.6761], ["Fe", "2a", 0, 0, 0], ["Ni", "4i", 0.1099, 0, 0.6678], ["Ni", "4i", 0.2238, 0, 0.3317], ["Ni", "4i", 0.3327, 0, 0.0013]], "relaxed_in": "r²SCAN", "starting_structure": "a calculated one from the Alexandria database"}, "ground_state": {"method": "r²SCAN", "program": "our DFT code", "energy_above_hull_meV_per_atom": 145, "magnetic_order": "antiferromagnetic"}, "notes_on_the_results": {"notes": ["Within 1.5 eV of the Fermi level the density of states, per eV and atom and averaged over about 0.1 eV, is highest (2.02) at −1.35 eV. Within 1.5 eV of the Fermi level it is lowest (0.50) at +1.05 eV."]}, "run_times": {"this_property": ["Our DFT code, r²SCAN single point with density of states (18 atoms, 11×11×11 k-mesh, 20×20×20 k-mesh for the density of states, spin-polarised): 19 min on 16 vCPUs (AMD EPYC)."]}}